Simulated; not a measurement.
{"reaction": "SiH3(NEt2) → SiH4 + EtN=CHMe", "what": "β-Hydride elimination from NEt2 in (diethylamino)silane, in the gas", "ligands": {"NEt2": "diethylamido"}, "about": "Each species is calculated as one uncharged molecule in vacuum, in its lowest form found, whatever its form in a real solid, liquid or vapour. Molecules are chosen to fill series, and some have never been made.", "series": ["β-Hydride elimination from NEt2 in MH3(NEt2), in the gas", "β-Hydride elimination from X in SiH3X, in the gas", "β-Hydride elimination from NEt2 in Si(NEt2)Z3, in the gas"], "method": {"program": "Our DFT code, in Gaussian basis sets, with all electrons and scalar relativity (X2C).", "structures": "Shapes, conformers and spins were searched with the learned potential OrbMol-v2. The lowest few of each spin were then relaxed in PBE0-D3(BJ), which also gave the harmonic vibrations. That used x2c-TZVPPall on C and H, and the energies' basis on other atoms.", "energies": "Single points on those structures, each with a search for lower electronic states, in x2c-TZVPPall (quadruple zeta from K on) with added diffuse functions, and with no counterpoise correction. Open shells are unrestricted, and so is a singlet where that lowers it. Each species has the spin that is lowest in ωB97M-V, which is the main method. ωB97M(2) is a double hybrid.", "CCSD(T)": "On restricted Hartree–Fock orbitals, in x2c-TZVPPall, plus MP2's change on going to x2c-QZVPPall with added diffuse functions. Hf to Hg instead have cc-pwCVTZ-PP and cc-pwCVQZ-PP, with core potentials. The valence is correlated, with any shells just under it, and the rest is frozen. It isn't extrapolated to a complete basis.", "ωB97M-V in PySCF": "A repeat in a second code, PySCF, on the same structures, in def2-TZVPPD, which has core potentials beyond Kr and otherwise no relativity.", "thermal_terms": "An ideal gas at 1 bar, of rigid rotors with PBE0-D3(BJ)'s unscaled harmonic vibrations. The entropy of modes under about 100 cm⁻¹ is damped by Grimme's formula. Only one conformer counts, so entropies and free energies of floppy molecules are rough. All the methods share these terms, and the spin–orbit shift.", "charges_and_bond_orders": "Intrinsic charges and spin populations come from our DFT code's own form of intrinsic atomic orbitals, and bond orders are Wiberg–Mayer indices in similar orbitals.", "spin_orbit_coupling": "Only degenerate radicals' first-order lowering is counted, from their PBE0 orbitals, or for a free atom from our DFT code's built-in PBE atom."}, "check_against_measurements": "This kind of step is unchecked, as the check had no such case. On 16 measured enthalpies of reductive elimination (of H2, CH4, SiH4 or a halogen, mostly from groups 13 and 14), ωB97M-V is off by a mean of 11 kJ/mol (3.7%), and passes the marks that were set beforehand.", "check_of_the_search": "Of 139 random reactions that were searched again, with 2.5 times the effort and other random starts, 0 of 263 species and 2 of 32 saddles came out over 4 kJ/mol lower. The largest fall in a barrier was 41 kJ/mol (13%). The reaction enthalpies moved by a mean of 0.1 kJ/mol (0.04%). That leaves out 1 whose repeat hadn't ended.", "products_less_reactants": {"enthalpy_at_298_K_kJ_per_mol": {"ωB97M-V": 113.1, "PBE0-D3(BJ)": 119.0, "r²SCAN-D4": 109.5, "ωB97M(2)": 111.8, "CCSD(T)": 110.2, "ωB97M-V in PySCF": 113.9}, "agreement": "The 6 values agree on its sign. They span 10 kJ/mol, or 8% of ωB97M-V's.", "its_parts_kJ_per_mol": {"ωB97M-V electronic energy": 131.6, "spin–orbit shift": 0.0, "PBE0-D3(BJ) zero-point energy": -22.0, "heating to 298 K": 3.4}, "PBE0-D3(BJ)_entropy_at_298_K_J_per_mol_K": 147, "ωB97M-V_Gibbs_energy_at_1_bar_kJ_per_mol": {"298 K": 69, "500 K": 38, "700 K": 7}, "D3(BJ)_dispersion's_part_of_PBE0's_value_kJ_per_mol": 14.0}, "barrier": {"path": "One step, in the reactant's spin, in which a hydrogen moves from the ligand's β carbon to the centre, through a four-membered ring. No other mechanism was searched, and one may be faster.", "search": "It's the lowest found in 24 tries with the learned potential OrbMol-v2, refined in PBE0-D3(BJ). Only the potential's own saddle, which lies close by, was followed downhill to both sides.", "check_against_measurements": "This reaction counts as unchecked, as the check had too few cases like it. A check on 9 measured activation energies (of β-hydride elimination from alkyls of B, Al and Ga, and of the decay of SiH4, Si2H6 and GeH4) missed its marks, as only 5 gave a saddle in PBE0. With ωB97M-V added for such saddles, 9 of the same cases give one, and ωB97M-V is off by a mean of 10 kJ/mol (6.3%), and most on Si2H6, whose saddle lies under its products. Its changes between like molecules are 83% off, and too few are clear for a verdict.", "from_the_separate_reactants_to_the_saddle_without_tunnelling": {"enthalpy_at_298_K_kJ_per_mol": {"ωB97M-V": 297.4, "PBE0-D3(BJ)": 284.5, "r²SCAN-D4": 274.2, "ωB97M(2)": 303.5, "CCSD(T)": 303.1, "ωB97M-V in PySCF": 297.7}, "agreement": "The 6 values agree on its sign. They span 29 kJ/mol, or 10% of ωB97M-V's.", "its_parts_kJ_per_mol": {"ωB97M-V electronic energy": 316.7, "spin–orbit shift": 0.0, "PBE0-D3(BJ) zero-point energy": -18.5, "heating to 298 K": -0.7}, "PBE0-D3(BJ)_entropy_at_298_K_J_per_mol_K": -7, "ωB97M-V_Gibbs_energy_at_1_bar_kJ_per_mol": {"298 K": 299, "500 K": 300, "700 K": 299}, "D3(BJ)_dispersion's_part_of_PBE0's_value_kJ_per_mol": -0.6}, "saddle_in_PBE0-D3(BJ)": {"imaginary_wavenumber_cm⁻¹": 859, "breaking": [{"bond": "C–H", "length_Å": 1.959, "order": 0.23}, {"bond": "Si–N", "length_Å": 1.828, "order": 0.63}], "forming": [{"bond": "Si–H", "length_Å": 1.75, "order": 0.44}], "moving_hydrogen's_intrinsic_charge_e": -0.28, "centre's_intrinsic_charge_e": 0.66, "atoms_Å": "Si 0.000 0.000 0.000; H 1.398 -0.529 -0.340; H -0.729 -1.304 -0.139; H -0.118 1.092 -1.007; C 2.693 1.202 2.782; C 1.811 1.566 1.601; N 0.594 0.784 1.541; C -0.473 1.001 2.281; C -0.657 2.155 3.191; H 2.958 0.145 2.744; H 2.191 1.394 3.732; H 3.614 1.789 2.763; H 1.571 2.635 1.617; H 2.345 1.372 0.669; H -1.479 0.694 0.628; H -1.155 0.178 2.433; H -1.720 2.391 3.252; H -0.333 1.878 4.200; H -0.107 3.041 2.882"}}, "rates": {"method": "Transition-state theory for this one path, with no tunnelling or recrossing. It's capped where the step or its reverse would outrun the collisions of hard spheres 5 Å across. It's the forward rate alone, in the high-pressure limit, so a small molecule at a reactor's pressure can be far slower, and a surface far faster. The rates aren't checked against measurements, and an error of 10 kJ/mol changes one 8-fold at 300 °C. The methods share their entropies, whose error can be tenfold too, and isn't in the spread.", "200 °C": {"log10_of_the_rate_per_s": {"ωB97M-V": -20.1, "PBE0-D3(BJ)": -18.7, "r²SCAN-D4": -17.5, "ωB97M(2)": -20.8, "CCSD(T)": -20.7}, "spread_across_methods_in_powers_of_ten": 3.2, "in_ωB97M-V": {"set_by": "the saddle", "ΔH_kJ_per_mol": 298, "log10_of_the_prefactor_of_exp(−ΔH/RT)_per_s": 12.8}}, "300 °C": {"log10_of_the_rate_per_s": {"ωB97M-V": -14.2, "PBE0-D3(BJ)": -13.1, "r²SCAN-D4": -12.1, "ωB97M(2)": -14.8, "CCSD(T)": -14.7}, "spread_across_methods_in_powers_of_ten": 2.7, "in_ωB97M-V": {"set_by": "the saddle", "ΔH_kJ_per_mol": 298, "log10_of_the_prefactor_of_exp(−ΔH/RT)_per_s": 12.9}}, "400 °C": {"log10_of_the_rate_per_s": {"ωB97M-V": -10.1, "PBE0-D3(BJ)": -9.1, "r²SCAN-D4": -8.3, "ωB97M(2)": -10.6, "CCSD(T)": -10.5}, "spread_across_methods_in_powers_of_ten": 2.3, "in_ωB97M-V": {"set_by": "the saddle", "ΔH_kJ_per_mol": 298, "log10_of_the_prefactor_of_exp(−ΔH/RT)_per_s": 13.0}}}, "species": [{"species": "SiH3(NEt2)", "name": "(diethylamino)silane", "formula": "C4H13NSi", "spin": "singlet", "starts_relaxed": {"by the learned potential": 32, "by DFT, until clearly higher": 3}, "in_PBE0-D3(BJ)": {"bonds_to_the_centre": [{"ligand": "H", "count": 2, "distances_Å": {"Si–H": 1.486}, "bond_order": 0.94, "relaxed_force_constant_N_per_m": 279, "ligand's_intrinsic_charge_e": -0.14}, {"ligand": "H", "count": 1, "distances_Å": {"Si–H": 1.497}, "bond_order": 0.89, "relaxed_force_constant_N_per_m": 264, "ligand's_intrinsic_charge_e": -0.17}, {"ligand": "NEt2", "count": 1, "distances_Å": {"Si–N": 1.716}, "bond_order": 0.9, "relaxed_force_constant_N_per_m": 422, "ligand's_intrinsic_charge_e": -0.33}], "angles_degrees": {"H–Si–H": [107, 111], "H–Si–N": [108, 116]}, "centre's_charge_e": {"intrinsic": 0.78, "Bader": 2.83}, "dipole_moment_D": 1.19, "highest_filled_level_eV": -6.34, "orbital_gap_eV": 6.12, "zero_point_energy_kJ_per_mol": 431.2, "entropy_at_298_K_J_per_mol_K": 389, "strongest_harmonic_infrared_bands_[cm⁻¹,km/mol]": [[972, 349], [1232, 136], [2149, 175], [2213, 217], [3125, 86]], "atoms_Å": "Si 0.000 0.000 0.000; H 1.128 -0.502 -0.828; H -1.266 -0.701 -0.338; H -0.195 1.442 -0.351; C 2.005 1.199 2.777; C 1.722 -0.152 2.136; N 0.367 -0.321 1.645; C -0.693 -0.312 2.636; C -0.598 -1.451 3.636; H 1.388 1.362 3.662; H 1.808 2.013 2.076; H 3.050 1.262 3.088; H 2.402 -0.301 1.293; H 1.956 -0.949 2.850; H -0.728 0.644 3.178; H -1.646 -0.389 2.105; H -1.461 -1.437 4.306; H -0.575 -2.414 3.122; H 0.296 -1.376 4.257"}}, {"species": "SiH4", "name": "silane", "formula": "H4Si", "spin": "singlet", "starts_relaxed": {"by the learned potential": 16, "by DFT, until clearly higher": 3}, "in_PBE0-D3(BJ)": {"bonds_to_the_centre": [{"ligand": "H", "count": 4, "distances_Å": {"Si–H": 1.484}, "bond_order": 0.98, "relaxed_force_constant_N_per_m": 286, "ligand's_intrinsic_charge_e": -0.11}], "angles_degrees": {"H–Si–H": [109]}, "centre's_charge_e": {"intrinsic": 0.46, "Bader": 2.68}, "dipole_moment_D": 0.0, "highest_filled_level_eV": -9.85, "orbital_gap_eV": 9.75, "zero_point_energy_kJ_per_mol": 81.3, "entropy_at_298_K_J_per_mol_K": 205, "strongest_harmonic_infrared_bands_[cm⁻¹,km/mol]": [[904, 364], [2238, 315]], "atoms_Å": "Si 0.000 0.000 0.000; H -0.189 -1.051 -1.030; H -1.316 0.583 0.359; H 0.622 -0.597 1.207; H 0.883 1.065 -0.537"}}, {"species": "EtN=CHMe", "name": "N-ethylethanimine", "formula": "C4H9N", "smiles": "CC=NCC", "spin": "singlet"}], "run_times": ["search over shapes, conformers and spins, with the learned potential OrbMol-v2, 3 runs (5 to 19 atoms): 9 to 46 s each on 4 vCPUs (AMD EPYC).", "PBE0-D3(BJ) relaxations and vibrations, in our DFT code (19 atoms): 48 s on 8 vCPUs (AMD EPYC).", "single points in four functionals, with PBE0's charges and bond orders, in our DFT code, 2 runs (19 atoms): 47 to 80 s each on 8 vCPUs (AMD EPYC).", "PBE0-D3(BJ) relaxations and vibrations, in our DFT code, 2 runs (5 to 14 atoms): 13 to 23 s each on 4 vCPUs (AMD EPYC).", "single points in four functionals, with PBE0's charges and bond orders, in our DFT code, 2 runs (5 to 14 atoms): 12 to 47 s each on 4 vCPUs (AMD EPYC).", "CCSD(T) in a triple-zeta basis, and MP2 in a quadruple-zeta one, in our DFT code, 3 runs (14 to 19 atoms): 19 to 148 s each on 16 vCPUs (AMD EPYC).", "CCSD(T) in a triple-zeta basis, and MP2 in a quadruple-zeta one, in our DFT code (5 atoms): 3 s on 4 vCPUs (AMD EPYC).", "search for the saddle point, with the learned potential OrbMol-v2 (19 atoms): 251 s on 4 vCPUs (AMD EPYC).", "PBE0-D3(BJ) saddle search and vibrations, in our DFT code (19 atoms): 91 s on 8 vCPUs (AMD EPYC)."]}